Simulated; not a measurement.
{"formula": "SnCl4·2H2O", "space_group": "Pbcn", "property": "Bader charges", "method": {"name": "r²SCAN+rVV10, with Bader's analysis of the density", "program": "our DFT code", "known_error": "In our tests on over 100 crystals, our DFT code's and VASP's mean charges of an element differed by 0.01 e in the median, and by about 0.3 e at most, in perchlorates, where our DFT code's match a calculation with all the electrons."}, "notes": ["A Bader charge is not an oxidation state: in a salt it's usually smaller, and in an alloy it also counts how the atoms share the space.", "Our own script averages the atoms' charges, and gives any maximum of the density on a bond between two like atoms of a non-metal or metalloid to those atoms.", "The values leave out spin–orbit coupling.", "The remaining notes are on the crystal's structure and ground state.", "In a crystal of molecules, the gap in r²SCAN+rVV10 was typically 35 to 45% narrower than by G₀W₀ in our tests."], "structure": {"cell": {"a": 9.17, "b": 7.115, "c": 11.02}, "sites": [["Sn", "4c", 0, 0.06, 0.25], ["O", "8d", 0.0743, 0.1697, 0.6364], ["H", "8d", 0.0218, 0.2007, 0.5615], ["H", "8d", 0.1793, 0.1847, 0.6228], ["Cl", "8d", 0.0857, 0.2916, 0.1026], ["Cl", "8d", 0.2253, 0.0275, 0.3496]], "relaxed_in": "r²SCAN+rVV10", "starting_structure": "a calculated one from the Materials Project"}, "values": {"mean_charges_e": {"Sn": 2.3, "O": -1.24, "H": 0.64, "Cl": -0.59}, "mean_basin_volumes_Å3": {"Sn": 11.7, "O": 17.5, "H": 2.0, "Cl": 31.1}}, "ground_state": {"method": "r²SCAN+rVV10", "program": "our DFT code", "energy_above_hull_meV_per_atom": 0, "magnetic_order": "none"}, "run_times": {"this_property": ["Our DFT code, r²SCAN+rVV10 single point with Bader charges (44 atoms, 60 k-points): 15 s on 16 vCPUs (AMD EPYC)."]}}